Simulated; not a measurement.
{"formula": "CaRh2Zn4", "space_group": "P4_2/mnm", "property": "plasma frequency and Fermi velocity", "method": {"name": "r²SCAN", "program": "The DFT code and BoltzTraP2 26.3.1", "known_error": "In our tests on 28 metals, its plasma frequencies missed the measured ones by 13% in the median and were mostly too high, most of all in the magnets Fe and FeSn, at 1.7 and 2.6 times the measured."}, "notes": ["BoltzTraP2 interpolated the bands from 605 irreducible k-points. The sums over the Fermi surface are at 300 K, without spin–orbit coupling. The plasma frequency is Drude's, unscreened. All electrons are taken to have one mean free path λ, which isn't calculated. Correlations that make electrons heavier are left out."], "structure": {"cell": {"a": 7.514, "c": 4.08}, "sites": [["Ca", "2a", 0, 0, 0], ["Rh", "4f", 0.2751, 0.2751, 0], ["Zn", "8i", 0.1502, 0.592, 0]], "relaxed_in": "r²SCAN", "starting_structure": "a calculated one from the Alexandria database"}, "values": {"plasma_frequency_eV": 4.89, "rms_fermi_velocity_1e5_m_per_s": 6.33, "resistivity_times_mean_free_path_1e-16_ohm_m2": 14.3, "lowest_plasma_frequency_eV": 4.28, "highest_plasma_frequency_eV": 5.93, "resistivity_times_mean_free_path_along_best_axis_1e-16_ohm_m2": 10.1, "resistivity_times_mean_free_path_along_worst_axis_1e-16_ohm_m2": 18.0}, "ground_state": {"method": "r²SCAN", "program": "dft", "energy_above_hull_meV_per_atom": 89, "magnetic_order": "none"}, "notes_on_the_results": {"notes": ["The plasma frequency is 4.28 eV in the ab plane and 5.93 along c, with a root mean square of 4.89. On their own k-mesh, these sums have 0.38 states per eV and atom at the Fermi level.", "The resistivity times λ is 18.0 × 10⁻¹⁶ Ω m² in the ab plane and 10.1 along c, with a harmonic mean of 14.3."]}, "run_times": {"this_property": ["r²SCAN single point with band energies (14 atoms, 192 k-points, bands at 46 k-points): 43 s on 4 vCPUs (Intel Xeon).", "r²SCAN single point with band energies, 6 runs (14 atoms, 192 k-points): from 8 s (bands at 100 k-points) to 49 s (bands at 320 k-points) on 16 vCPUs, summing to 2.2 min.", "BoltzTraP2, band interpolation and Boltzmann transport, 4 runs (14 atoms, 8 bands): from 10 s (605 irreducible k-points) to 20 s (100 irreducible k-points) on 4 vCPUs (AMD EPYC), summing to 66 s.", "Together these used 42 vCPU-minutes."]}}